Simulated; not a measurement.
{"formula": "CaGaIO6", "space_group": "P-31c", "property": "electric field gradients and quadrupole couplings", "method": {"name": "r²SCAN", "program": "dft", "known_error": "In our tests on 74 crystals, 83 quadrupole couplings of various elements lay typically 10% from the measured ones, and within 25% four times in five, though small ones can be far off."}, "notes": ["The gradients are for atoms at rest. Vzz is the tensor's principal value of largest size. A coupling is the size of eQVzz/h, for the isotope's tabulated quadrupole moment Q (Stone, IAEA, INDC(NDS)-0833, 2021).", "Spin–orbit coupling is left out, which can move the gradients at and beside I. In our tests it moved some heavy elements' by next to nothing, and Bi's in Bi₂Se₃ by over half.", "The remaining notes are on the crystal's structure and ground state.", "The gap in r²SCAN is typically 20 to 30% too narrow, by our tests."], "values": {"sites": {"Ca": {"Vzz_1e21_V_per_m2": -1.43, "asymmetry": 0.0, "isotope": "43Ca", "quadrupole_coupling_size_MHz": 1.41, "highest_NQR_line_MHz": 0.302}, "Ga": {"Vzz_1e21_V_per_m2": 2.25, "asymmetry": 0.0, "isotope": "69Ga", "quadrupole_coupling_size_MHz": 9.31, "highest_NQR_line_MHz": 4.65}, "I": {"Vzz_1e21_V_per_m2": 1.83, "asymmetry": 0.0, "Vzz_axis": "along c", "isotope": "127I", "quadrupole_coupling_size_MHz": 30.5, "highest_NQR_line_MHz": 9.15}, "O": {"Vzz_1e21_V_per_m2": 13.6, "asymmetry": 0.49, "isotope": "17O", "quadrupole_coupling_size_MHz": 8.39, "highest_NQR_line_MHz": 2.41}}}, "structure": {"cell": {"a": 5.095, "c": 10.083}, "sites": [["Ca", "2b", 0, 0, 0], ["Ga", "2c", "1/3", "2/3", 0.25], ["I", "2d", "2/3", "1/3", 0.25], ["O", "12i", 0.0146, 0.3779, 0.6444]], "relaxed_in": "r²SCAN", "starting_structure": "a calculated one from the Alexandria database"}, "ground_state": {"method": "r²SCAN", "program": "dft", "energy_above_hull_meV_per_atom": 0, "magnetic_order": "none"}, "notes_on_the_results": {"notes": ["By Löwdin's projections, I's p orbital along the axis of Vzz holds 0.82 electrons, and the two across it 0.82 each on average. These counts move charge from anions to cations, so they compare only between sites with like neighbours, and to about 0.03 electron. In our tests an imbalance of under 0.2 electron followed the gradient poorly."]}, "run_times": {"this_property": ["r²SCAN single point with electric field gradients (18 atoms, 256 k-points): 9 s on 4 vCPUs (AMD EPYC).", "r²SCAN single point (18 atoms, 256 k-points): 14 s on 4 vCPUs (AMD EPYC).", "Together these used 92 vCPU-seconds."]}}